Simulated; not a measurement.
{"formula": "K2HgHCl5", "space_group": "Cmc2_1", "property": "relaxed structure and formation energy", "method": {"name": "r²SCAN+rVV10", "program": "dft"}, "notes": ["A learned potential took the relaxation's first steps, and DFT finished it. No distortion of lower symmetry was looked for, except any that an order of spins or orbitals brings, so the crystal may be unstable against one.", "The values with spin–orbit coupling rest on a further run, with no atom moved. All the others leave it out.", "The hull is built from a list of measured and predicted phases of these elements, in the same method. Most of those were relaxed by a learned potential and then loosely by DFT, which in a few left the potential's cell as it was.", "A label such as K1 counts that element's sites, in the structure's order.", "The formation energy is relative to bcc K, solid Hg, H₂ molecules and Cl₂ molecules.", "Our list of phases has no other structure of this formula, so none was compared.", "The gap of a halide in r²SCAN+rVV10 is typically 25 to 35% too narrow, by our tests."], "structure": {"cell": {"a": 4.296, "b": 16.373, "c": 12.777}, "sites": [["K", "4a", 0, 0.1274, 0], ["K", "4a", 0, 0.1305, 0.3393], ["Hg", "4a", 0, 0.1702, 0.6529], ["H", "4a", 0, 0.4281, 0.3523], ["Cl", "4a", 0, 0.0237, 0.6659], ["Cl", "4a", 0, 0.3146, 0.0088], ["Cl", "4a", 0, 0.3208, 0.6676], ["Cl", "4a", 0, 0.3205, 0.3175], ["Cl", "4a", 0, 0.4992, 0.4107]], "relaxed_in": "r²SCAN+rVV10", "before_relaxation": {"source": "a calculated one from the Alexandria database", "space_group": "Cmc2_1", "cell": {"a": 4.437, "b": 16.482, "c": 13.6}, "sites": [["K", "4a", 0, 0.1261, 0], ["K", "4a", 0, 0.1305, 0.3393], ["Hg", "4a", 0, 0.17, 0.6439], ["H", "4a", 0, 0.4196, 0.3493], ["Cl", "4a", 0, 0.0248, 0.6573], ["Cl", "4a", 0, 0.3138, 0.0063], ["Cl", "4a", 0, 0.3188, 0.6644], ["Cl", "4a", 0, 0.3217, 0.3118], ["Cl", "4a", 0, 0.4956, 0.4032]]}}, "values": {"formation_energy_eV_per_atom": -1.452, "energy_above_hull_meV_per_atom": 22, "cohesive_energy_eV_per_atom": 2.73, "band_gap_eV": 3.15, "gap_is_direct": false, "least_direct_gap_eV": 3.32, "density_g_per_cm3": 3.38, "volume_Å3_per_atom": 24.96, "magnetic_order": "none", "formation_energy_with_spin_orbit_eV_per_atom": -1.449, "band_gap_with_spin_orbit_eV": 3.12, "least_direct_gap_with_spin_orbit_eV": 3.28, "dimensions_of_bonding": 3, "is_polar": true, "nearest_neighbours_Å": {"H–Cl": 1.38, "Hg–Cl": 2.4, "K–Cl": 3.07}, "neighbours": {"K1 and K2": "8 Cl at 3.07 to 3.36 Å", "Hg": "6 Cl (2 at 2.40 to 2.47 and 4 at 2.84 to 3.01 Å, the nearest two 172° apart)", "H": "1 Cl at 1.38 Å, facing 1 Cl at 1.82 Å (Cl–H···Cl 162°)", "Cl1": "1 Hg at 2.40 Å and 2 K at 3.26 and 3.36 Å", "Cl2": "2 Hg at 2.84 Å and 3 K (1 at 3.07 and 2 at 3.18 Å)", "Cl3": "1 Hg at 2.47 Å and 4 K (2 at 3.15 and 2 at 3.17 Å)", "Cl4": "1 H at 1.82 Å (bonded to another atom), 2 Hg at 3.01 Å and 3 K (1 at 3.12 and 2 at 3.28 Å)", "Cl5": "1 H at 1.38 Å and 4 K (2 at 3.17 and 2 at 3.20 Å)"}, "lowest_mixture_of_other_formulas": [{"formula": "KHgCl3", "space_group": "Pnma", "share_of_atoms": 0.556, "formation_energy_eV_per_atom": -1.458, "structure_is_by_analogy": true}, {"formula": "KHCl2", "space_group": "I4/mcm", "share_of_atoms": 0.444, "formation_energy_eV_per_atom": -1.495, "structure_is_by_analogy": true}], "energy_above_that_mixture_meV_per_atom": 22}, "notes_on_the_results": {"notes": ["Through its 6 Cl, Hg shares edges with 2 Hg. That count leaves out K.", "No moments survive from a start with parallel spins.", "The band gap is indirect, from the zone-boundary point k = (0, 1, 0) to Γ. The least direct gap lies at Γ. Here k is in the reciprocal axes of the conventional cell."], "on_the_method": {"known_error": "On compounds with a large volume per atom in our tests, it missed measured formation enthalpies by 0.06 eV per atom and volumes by 1.7% on average. Its competing phases and elements may have used any of our builds. Put on one zero, their energies agreed within 0.13 meV per atom in nine of ten, but about one magnetic run in fifty ended in another state."}}, "run_times": {"relaxation_and_ground_state": ["The learned potential PET-MAD, first guess at the structure, which DFT may not use (18 atoms): 11 s on 4 vCPUs (AMD EPYC).", "r²SCAN+rVV10 single point, 2 runs (18 atoms): 11 s (20 k-points) and 41 s (24 k-points, spin-polarised) on 4 vCPUs (Intel Xeon).", "r²SCAN+rVV10 single point (18 atoms, 96 k-points): 13 s on 16 vCPUs (Intel Xeon).", "r²SCAN+rVV10 relaxation (18 atoms, 24 k-points, 9 steps): 11 s on 16 vCPUs (AMD EPYC).", "r²SCAN+rVV10 single point with band energies, 2 runs (18 atoms, 24 k-points): 7 s (bands at 15 k-points) and 19 s (bands at 49 k-points) on 16 vCPUs.", "r²SCAN+rVV10 single point with band energies (18 atoms, 24 k-points, bands at 10 k-points): 21 s on 4 vCPUs (Intel Xeon).", "r²SCAN+rVV10+SOC single point with band energies (18 atoms, 20 k-points, bands at 11 k-points): 62 s on 16 vCPUs (Intel Xeon).", "Together these used 35 vCPU-minutes."]}}